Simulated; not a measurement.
{"formula": "RhCu2Au", "space_group": "P4/mmm", "property": "relaxed structure and formation energy", "method": {"name": "r²SCAN", "program": "dft", "known_error": "On alloys and other crystals with few anions or none in our tests, it missed measured formation enthalpies by 0.05 eV per atom and volumes by 1.5% on average. Its competing phases and elements may have used any of our builds. Put on one zero, their energies agreed within 0.13 meV per atom in nine of ten, but about one magnetic run in fifty ended in another state."}, "notes": ["A learned potential took the relaxation's first steps, and DFT finished it. No distortion of lower symmetry was looked for, except any that an order of spins or orbitals brings, so the crystal may be unstable against one.", "The values with spin–orbit coupling rest on a further run, with no atom moved and the spins started along c. All the others leave it out.", "The hull is built from a list of measured and predicted phases of these elements, in the same method. Most of those were relaxed by a learned potential and then loosely by DFT, which in a few left the potential's cell as it was.", "In our tests the cohesive energies of 22 transition metals missed by 0.4 eV per atom on average, and a compound carries its elements' errors in proportion.", "The states at the Fermi level are averaged over about 0.1 eV.", "The formation energy is relative to fcc Rh, fcc Cu and fcc Au.", "Our list of phases has no other structure of this formula, so none was compared.", "The magnetic orders were compared without spin–orbit coupling, which is strong on Rh, and can change which is lowest.", "r²SCAN can give a metal moments that are too large, or that the real one lacks, and can choose the wrong order."], "caution": "Some of these results are doubtful; see the notes after them.", "structure": {"cell": {"a": 2.766, "c": 7.144}, "sites": [["Rh", "1a", 0, 0, 0], ["Cu", "2h", 0.5, 0.5, 0.238], ["Au", "1b", 0, 0, 0.5]], "relaxed_in": "r²SCAN", "before_relaxation": {"source": "a calculated one from the Alexandria database", "space_group": "P4/mmm", "cell": {"a": 2.804, "c": 7.208}, "sites": [["Rh", "1a", 0, 0, 0], ["Cu", "2h", 0.5, 0.5, 0.2378], ["Au", "1b", 0, 0, 0.5]]}}, "values": {"formation_energy_eV_per_atom": 0.04, "energy_above_hull_meV_per_atom": 74, "cohesive_energy_eV_per_atom": 4.12, "band_gap_eV": 0.0, "states_at_fermi_level_per_eV_per_atom": 0.77, "unenhanced_sommerfeld_coefficient_mJ_per_K2_per_mol_of_atoms": 1.8, "density_g_per_cm3": 12.97, "volume_Å3_per_atom": 13.67, "magnetic_order": "antiferromagnetic", "kind_of_order_is_decided_in_this_method": false, "net_moment_μB_per_formula_unit": 0.0, "formation_energy_with_spin_orbit_eV_per_atom": 0.031, "band_gap_with_spin_orbit_eV": 0.0, "states_at_fermi_level_with_spin_orbit_per_eV_per_atom": 0.75, "dimensions_of_bonding": 3, "is_polar": false, "nearest_neighbours_Å": {"Rh–Cu": 2.59, "Cu–Au": 2.71}, "neighbours": {"Rh": "8 Cu at 2.59 Å and 4 Rh at 2.77 Å [cuboctahedron]", "Cu": "4 Rh at 2.59 Å, 4 Au at 2.71 Å and 4 Cu at 2.77 Å [cuboctahedron]", "Au": "8 Cu at 2.71 Å and 4 Au at 2.77 Å [cuboctahedron]"}, "shortest_distances_of_other_pairs_Å": {"Rh–Au": 3.57}, "lowest_mixture_of_other_formulas": [{"formula": "Cu3Au", "space_group": "Pm-3m", "share_of_atoms": 0.5, "formation_energy_eV_per_atom": -0.041, "structure_is_from": "the Materials Project"}, {"formula": "CuAu", "space_group": "P4/mmm", "share_of_atoms": 0.25, "formation_energy_eV_per_atom": -0.055, "structure_is_from": "the Materials Project"}, {"formula": "Rh", "share_of_atoms": 0.25}], "energy_above_that_mixture_meV_per_atom": 74}, "notes_on_the_results": {"notes": ["The magnetic order is undecided, since the lowest states are too close to rank with confidence."]}, "run_times": {"relaxation_and_ground_state": ["The learned potential PET-MAD, first guess at the structure, which DFT may not use (4 atoms): 12 s on 4 vCPUs (AMD EPYC).", "r²SCAN single point, 12 runs: from 6 s (4 atoms, 192 k-points, spin-polarised) to 47 s (16 atoms, 162 k-points, spin-polarised, light settings) on 4 vCPUs, summing to 3.0 min.", "r²SCAN single point, 3 runs (spin-polarised): from 23 s (16 atoms, 192 k-points, light settings) to 44 s (16 atoms, 1,156 k-points) on 16 vCPUs (AMD EPYC), summing to 90 s.", "r²SCAN relaxation (4 atoms, 726 k-points, spin-polarised, 5 steps): 13 s on 4 vCPUs (AMD EPYC).", "r²SCAN relaxation, 2 runs (4 atoms, spin-polarised, 6 steps): 18 s (4,624 k-points) and 24 s (3,888 k-points) on 16 vCPUs (AMD EPYC).", "r²SCAN single point, 2 runs (8 atoms, spin-polarised, light settings): 33 s (294 k-points) and 48 s (400 k-points) on 4 vCPUs (AMD EPYC).", "r²SCAN single point, 2 runs (16 atoms, spin-polarised, light settings): 28 s (150 k-points) and 41 s (256 k-points) on 16 vCPUs (AMD EPYC).", "r²SCAN single point with band energies (8 atoms, 2,312 k-points, bands at 213 k-points, spin-polarised): 19 s on 16 vCPUs (AMD EPYC).", "r²SCAN single point with density of states (8 atoms, 162 k-points, 1,296-point k-mesh for the density of states, spin-polarised): 29 s on 4 vCPUs (Intel Xeon).", "r²SCAN+SOC single point with density of states (8 atoms, 162 k-points, 1,296-point k-mesh for the density of states): 32 s on 16 vCPUs (AMD EPYC).", "Together these used 88 vCPU-minutes."]}}